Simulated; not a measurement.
{"series": "Knocking Hf, kicked with all its shared ligands, off fluorinated monoclinic HfO₂(001), with 7.6 bridging F per nm², along the normal, after a modification (added HF)", "what_changes": "the coverage, and with it the site", "about": "These values are gathered from the members' own records, and the series may have further members that aren't given here. A pair of members is compared in the methods that have both. The methods disagree on it if two put it in opposite orders, each by more than any stated margin, and it's otherwise too close to tell if one is within that margin. Signs are counted likewise. A percentage is null where the mean size is within the margin. Agreement between methods doesn't show that they're right.", "quantities": [{"quantity": "the least kick that takes it off, in eV", "methods_and_checks": ["Molecular dynamics in r²SCAN in VASP, on few k-points, with each threshold found to within 3%. Where surfaces are compared, each has one site, chosen for its few bonds to the host, and beside a foreign atom if any is. It needn't be the easiest site. A group's atoms all get the same velocity, and the threshold for a recoil of just one of them could be quite different. A sample was searched again in other functionals. Three thresholds in r²SCAN were checked against electron-beam damage. A threshold's largest part is the energy to free an atom, which was checked by 24 elements' cohesive energies, without zero-point or spin–orbit terms. In r²SCAN those are a mean of 0.36 eV (6%) off, and the differences between elements 0.51 eV (25%), of which 94% have the right sign. The three thresholds meet the marks that were set beforehand, and those differences miss theirs, of 20%. Neither check has a surface of this sort, so it's unchecked."], "members": [{"member": "none: HfF₂ from atom 88, with 6 bonds to Hf and O", "note": "HfF₂O leaves. Its own record lists doubts.", "r²SCAN": 15.2}, {"member": "1 in the cell, or 0.9 per nm²: HfF₃ from atom 88, with 6 bonds to Hf and O", "note": "HfF₃(OH) leaves. Its own record lists doubts.", "r²SCAN": 11.6}]}, {"quantity": "the frozen removal energy, in eV", "methods_and_checks": ["In VASP, on few k-points. The energy to take the kicked atoms far away with every atom frozen, theirs and the slab's, as single points on the r²SCAN structure. The slab and the free atoms are each neutral, and each the lowest that a few starting spins led to. The other methods start from r²SCAN's electronic states, and only rVV10 has long-range dispersion. Nothing relaxes, so it's more than a desorption energy. It can't be measured."], "members": [{"member": "none: HfF₂ from atom 88, with 6 bonds to Hf and O", "note": "Its own record lists doubts.", "r²SCAN": 17.64, "r²SCAN+rVV10": 18.12, "PBEsol": 17.31, "RPBE": 14.77, "HSE06": 17.38}, {"member": "1 in the cell, or 0.9 per nm²: HfF₃ from atom 88, with 6 bonds to Hf and O", "note": "Its own record lists doubts.", "r²SCAN": 13.93, "r²SCAN+rVV10": 14.46, "PBEsol": 13.39, "RPBE": 10.99, "HSE06": 13.71}], "agreement": {"margin": 0.1, "all methods": {"on_each_member's_sign": {"agree": 2, "disagree": 0}, "on_each_pair's_order": {"agree": 1, "disagree": 0}}, "r²SCAN+rVV10 against r²SCAN": {"on_each_member's_sign": {"agree": 2, "disagree": 0}, "on_each_pair's_order": {"agree": 1, "disagree": 0}, "mean_difference": 0.505, "mean_absolute_difference_as_percent_of_the_mean_size": 3.2, "mean_absolute_difference_in_changes_between_members_as_percent_of_their_mean_size": 1.3}, "PBEsol against r²SCAN": {"on_each_member's_sign": {"agree": 2, "disagree": 0}, "on_each_pair's_order": {"agree": 1, "disagree": 0}, "mean_difference": -0.435, "mean_absolute_difference_as_percent_of_the_mean_size": 2.8, "mean_absolute_difference_in_changes_between_members_as_percent_of_their_mean_size": 5.7}, "RPBE against r²SCAN": {"on_each_member's_sign": {"agree": 2, "disagree": 0}, "on_each_pair's_order": {"agree": 1, "disagree": 0}, "mean_difference": -2.91, "mean_absolute_difference_as_percent_of_the_mean_size": 18.4, "mean_absolute_difference_in_changes_between_members_as_percent_of_their_mean_size": 1.9}, "HSE06 against r²SCAN": {"on_each_member's_sign": {"agree": 2, "disagree": 0}, "on_each_pair's_order": {"agree": 1, "disagree": 0}, "mean_difference": -0.24, "mean_absolute_difference_as_percent_of_the_mean_size": 1.5, "mean_absolute_difference_in_changes_between_members_as_percent_of_their_mean_size": 1.1}}}]}